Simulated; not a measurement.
{"material": "amorphous HfO₂", "defect": "Se in place of Hf", "method": "These results are calculated by density functional theory, in the hybrid HSE06 unless a key names another functional. The film is modelled by 6 periodic cells, with no surface, which were chosen from 12 for a low energy and a wide gap. First the learned potential PET-MAD-S 1.6 quenched them from the melt at about 70 K/ps, with springs to keep hot anions from pairing. r²SCAN then aged each by keeping whichever of over 100 local disturbances lowered it, and r²SCAN+rVV10 relaxed it to zero stress. Plain r²SCAN then relaxed its atoms once more. Each site is a random Hf atom of a cell. The film only relaxes about the defect, and isn't melted or annealed with it, so an impurity that was there during growth may be bonded otherwise. Our plane-wave PAW DFT code relaxed each charge at fixed volume and spin, first in r²SCAN (500 eV) from distorted starts and from the neighbouring charges' structures, and then in HSE06 (450 eV) from the best of those, and at some sites also from the bond that two holes make in the cell with nothing added, at Γ. Spin–orbit coupling and zero-point motion are left out. Charged cells have Kumagai and Oba's correction, and vertical levels that of Gake et al., both in our own code, with the film's dielectric constants from perturbation theory in r²SCAN, at Γ in one to three of its cells. A carrier that is trapped away from the defect gets a point charge of its own, even in a neutral cell. Where such a neutral has one pair and no spin, the defect's point charge is shifted by the dipole of the ions' moves. With a distant carrier the correction is rough, and can be off by more than the error stated below.", "known_error": "In our tests, mostly on vacancies, H and main-group guests in oxides and nitrides, a site's thermodynamic level in HSE06 moved by 0.05 eV in VASP at the same structures (root mean square), by 0.2 in a cell four times as large, and by 0.2 with 60% more starts, which moved a mean of six sites by 0.1. Most hardly moved, and a few by 1 eV or more. Those starts moved HSE06's vertical levels by 0.4 eV, and formation energies in both HSE06 and r²SCAN by 0.2, apart from two sites in Si₃N₄. Where we compared them, HSE06's gaps of such cells lay from about 1.5 eV under measured ones (SiO₂ and AlN) to about 1 over (Nb₂O₅), so whether a level near an edge is in a real film's gap isn't settled.", "check_against_measurements": "In HSE06, eleven vertical levels in amorphous oxides were 0.9 eV from measured absorption, photoemission and detrapping energies (root mean square), which misses our bar of 0.6, though an absorption also has the attraction that these leave out. The error in a change was 1.2 eV, against 2.1 for predicting none. HSE06's thermodynamic levels in two silicate glasses failed against redox potentials in melts: under 80% of pairs were in order, and changes were worse than predicting none. A melt compensates each charge and these cells don't, and the errors follow the defect's charge, by about 1 eV for each unit.", "definitions": "A level is the Fermi level at which two relaxed charges are equal in energy, whatever barrier lies between them. A vertical level keeps the atoms of its first charge, and has no attraction between electron and hole. Each method's edges are its own highest filled and lowest empty levels of the same cell with nothing added. They can be tail states, and they and the film's own traps can lie on the miscoordinated atoms that a fast quench leaves. U is the level at which a charge gains an electron less that at which it loses one. It is given only at sites where every carrier is on or beside the defect, and the spin on the Se changes in both steps with no bond between anions made or broken, so its mean needn't be the difference of the mean levels. A carrier counts as spread if under about half of it lies in a sphere of 15 atoms' volume. So small a cell can't hold a shallow, hydrogen-like state. A state with no unpaired electron is spin-restricted. Each method has its own state of each charge, which is the lowest that it found before any correction, except that one with a spread carrier has to be 0.7 eV lower to count, and one with a carrier trapped elsewhere 0.5 eV. Charges that weren't tried can be lower, as the film itself can trap further carriers. A bond is any contact within 0.45 Å of the covalent radii's sum that no third atom bridges at over 80°. But two cations, or two anions, that have two N or O neighbours in common count as bonded only if they share a filled orbital near the gap. Formation energies have the Fermi level at the method's own valence edge, and exchange atoms with trigonal Se and hcp Hf. They leave out what the glass itself gained, where undoing the defect shows a gain. If the Se held all the change, its formal valence would be the charge plus 4. An atom's spin or share is that in its Voronoi cell. Where a state lists contacts between the film's cations, two that have an N or O neighbour in common appear only if they share a filled orbital near the gap. A real bond can be missing from that list.", "charges_tried": ["+2", "+1", "0", "−1"], "site": "1 of 6", "place_angstrom": [9.91, 8.02, 3.05], "bonds_of_the_Hf_that_was_there_in_r2scan": "O at 1.99, O at 2.08, O at 2.12, O at 2.12, O at 2.24, O at 2.27, O at 2.40, O at 2.75 Å", "the_host_cells_atoms_by_number_of_bonds_in_r2scan": {"Hf": {"6": 14, "7": 14, "8": 8}, "O": {"2": 1, "3": 41, "4": 29, "5": 1}}, "structure_before_relaxing_made_from_the_r2scan_host": {"lattice_angstrom": [[10.566, 0.143, -0.157], [0.142, 10.863, -0.103], [-0.16, -0.101, 11.085]], "positions_angstrom": {"Hf1": [2.83, 9.88, 4.2], "Hf2": [1.1, 7.46, 5.82], "Hf3": [1.39, 3.92, 6.67], "Hf4": [3.85, 0.9, 6.82], "Hf5": [7.63, 8.93, 0.02], "Hf6": [0.51, 0.97, 2.54], "Hf7": [5.43, 5.91, 0.82], "Hf8": [6.88, 2.79, 9.57], "Hf9": [0.2, 3.37, 9.79], "Hf10": [7.76, 5.95, 9.0], "Hf11": [4.7, 8.28, 9.58], "Hf12": [6.27, 1.46, 5.02], "Hf13": [2.4, 4.17, 1.29], "Hf14": [4.3, 10.54, 1.34], "Hf15": [9.15, 10.54, 5.29], "Hf16": [3.37, 2.3, 9.87], "Hf17": [4.66, 7.24, 6.59], "Hf18": [7.89, 0.35, 2.36], "Hf19": [9.37, 0.56, 10.02], "Hf20": [6.86, 10.21, 8.13], "Hf21": [10.09, 8.23, 8.78], "Hf22": [8.76, 3.55, 6.16], "Hf23": [6.33, 8.5, 3.11], "Hf24": [0.06, 4.59, 3.46], "Hf25": [2.98, 2.38, 4.25], "Hf26": [1.3, 10.69, 7.79], "Hf27": [5.25, 2.62, 1.64], "Hf28": [8.43, 3.65, 1.19], "Hf29": [0.07, 6.25, 0.44], "Hf30": [7.87, 7.48, 5.91], "Hf31": [2.57, 5.91, 9.0], "Hf32": [5.49, 4.24, 6.86], "Hf33": [1.37, 9.25, 11.39], "Hf34": [6.95, 5.21, 3.91], "Hf35": [3.57, 5.76, 3.68], "O36": [3.37, 9.23, 10.92], "O37": [9.57, 8.49, 5.09], "O38": [4.22, 0.54, 4.81], "O39": [8.63, 4.25, 3.15], "O40": [2.27, 2.12, 6.36], "O41": [9.65, 5.28, 9.69], "O42": [1.65, 5.54, 2.61], "O43": [7.63, 1.1, 8.89], "O44": [7.4, 4.0, 7.93], "O45": [3.64, 5.94, 1.58], "O46": [0.39, 12.24, 8.94], "O47": [6.81, 3.52, 5.24], "O48": [5.11, 5.43, 5.17], "O49": [10.19, 3.73, 7.6], "O50": [8.99, 2.66, 10.37], "O51": [10.46, 3.65, 5.08], "O52": [4.62, 2.68, 5.79], "O53": [3.1, 7.26, 5.18], "O54": [4.35, 1.15, 11.2], "O55": [5.33, 8.9, 7.7], "O56": [0.48, 11.11, 0.58], "O57": [2.15, -0.59, 2.12], "O58": [1.9, 2.61, -0.04], "O59": [2.14, 3.74, 8.69], "O60": [1.23, 8.68, 4.12], "O61": [7.28, 10.46, 4.15], "O62": [7.04, 4.73, 10.56], "O63": [3.84, 1.41, 2.5], "O64": [6.16, 7.8, 1.01], "O65": [2.97, 0.69, 8.67], "O66": [1.38, 2.88, 2.81], "O67": [6.01, 9.84, 10.01], "O68": [10.43, 4.32, 0.96], "O69": [8.49, 10.78, 0.35], "O70": [8.93, 7.05, 7.67], "O71": [0.64, 8.7, 7.35], "O72": [0.51, 8.13, 1.46], "O73": [8.61, 9.6, 9.19], "O74": [5.5, 6.5, 3.01], "O75": [8.98, 7.48, 10.52], "O76": [10.68, 6.4, 4.44], "O77": [6.57, 1.85, 3.04], "O78": [4.28, 3.85, 0.23], "O79": [2.4, 4.37, 4.91], "O80": [1.57, 5.08, 10.73], "O81": [3.95, 5.31, 7.51], "O82": [3.97, 3.81, 2.96], "O83": [7.83, 7.12, 3.82], "O84": [8.25, 5.44, 5.61], "O85": [5.99, 8.08, 5.23], "O86": [9.84, 10.76, 3.3], "O87": [0.06, 11.17, 6.43], "O88": [6.11, -0.6, 1.78], "O89": [9.62, 6.34, 2.04], "O90": [6.39, 6.3, 7.3], "O91": [4.21, 6.37, 10.19], "O92": [3.28, 7.69, 8.19], "O93": [6.61, 7.43, 9.67], "O94": [6.91, 2.36, 0.45], "O95": [5.85, 0.65, 6.95], "O96": [9.22, 1.97, 2.02], "O97": [1.09, 7.4, 10.07], "O98": [8.2, 1.56, 5.74], "O99": [6.47, 4.42, 1.95], "O100": [8.0, 9.49, 6.66], "O101": [0.52, 9.84, 9.56], "O102": [8.29, 8.94, 2.13], "O103": [1.32, 5.94, 7.26], "O104": [1.69, 0.76, 4.18], "O105": [2.78, 10.13, 6.31], "O106": [4.37, 9.18, 3.05], "O107": [5.03, 2.86, 8.65], "Se108": [9.91, 8.02, 3.05]}}, "gap_in_hse06_ev": 5.63, "gap_in_r2scan_ev": 4.49, "levels": [{"charges": "+2/+1", "above_valence_edge_in_hse06_ev": 2.54, "below_conduction_edge_in_hse06_ev": 3.09, "above_valence_edge_in_r2scan_ev": 1.52, "notes_on_hse06": ["Here a carrier lies mainly on the film's atoms beyond the defect's first neighbours at charge +2, in a trap that the film has anyway or that the defect made."]}, {"charges": "+1/0", "above_valence_edge_in_hse06_ev": 0.87, "below_conduction_edge_in_hse06_ev": 4.76, "above_valence_edge_in_r2scan_ev": 0.22, "notes_on_hse06": ["Here the spin changes on the atoms beside the Se, and hardly on the Se itself."]}, {"charges": "0/−1", "above_valence_edge_in_hse06_ev": 3.88, "below_conduction_edge_in_hse06_ev": 1.75, "above_valence_edge_in_r2scan_ev": 2.96}, {"charges": "+2/0", "above_valence_edge_in_hse06_ev": 1.71, "below_conduction_edge_in_hse06_ev": 3.93, "above_valence_edge_in_r2scan_ev": 0.87, "notes_on_hse06": ["Here a carrier lies mainly on the film's atoms beyond the defect's first neighbours at charge +2, in a trap that the film has anyway or that the defect made."]}], "vertical_levels": [{"from_charge": "+1", "to_charge": "0", "above_valence_edge_in_hse06_ev": 2.22, "below_conduction_edge_in_hse06_ev": 3.42}, {"from_charge": "−1", "to_charge": "0", "above_valence_edge_in_hse06_ev": 1.55, "below_conduction_edge_in_hse06_ev": 4.08}], "states_in_hse06": [{"charge": "+2", "unpaired_electrons": 0, "carriers": "some trapped elsewhere in the film", "lowest_of_the_charges_tried_at_fermi_levels": "below 1.71 eV", "formation_energy_in_r2scan_ev": 8.2, "correction_included_in_hse06_ev": 0.01, "bonds_of_the_added_Se": "O at 1.71, O at 1.72, O at 1.77 Å", "new_bonds_between_anions": ["O45–O74 at 1.44 Å"], "trapped_pairs": [{"what": "two holes, in a new bond", "mainly_on": [{"atom": "O45", "from_the_added_atom_angstrom": 5.2, "bonds": "O at 1.44, Hf at 2.17, Hf at 2.17 Å"}, {"atom": "O74", "from_the_added_atom_angstrom": 5.0, "bonds": "O at 1.44, Hf at 2.09, Hf at 2.27, Hf at 2.42 Å"}]}], "other_minima": [{"uncorrected_energy_over_this_in_hse06_ev": 0.84, "unpaired_electrons": 0, "carriers": "on or beside the defect"}], "unpaired_electrons_tried_in_either_method": [0], "starts": {"HSE06": 2, "r²SCAN": 10}, "largest_force_ev_per_angstrom": 0.045, "relaxed_positions_of_atoms_that_moved_over_0.15_angstrom": {"Hf7": [5.69, 5.95, 0.41], "Hf35": [3.4, 5.74, 3.85], "O37": [9.56, 8.35, 5.19], "O42": [1.77, 5.57, 2.47], "O45": [4.28, 6.43, 1.99], "O60": [1.35, 8.81, 4.34], "O64": [6.42, 7.63, 1.23], "O68": [10.35, 4.44, 1.04], "O72": [0.34, 8.21, 1.36], "O74": [5.16, 6.61, 3.12], "O75": [8.87, 7.37, 10.46], "O76": [10.93, 6.17, 4.56], "O83": [7.57, 7.03, 3.84], "O89": [9.64, 6.53, 2.1], "O91": [3.97, 6.49, 10.39], "O93": [6.36, 7.14, 9.87], "O102": [8.46, 8.86, 2.09], "Se108": [9.91, 8.12, 2.65]}}, {"charge": "+1", "unpaired_electrons": 1, "carriers": "on or beside the defect", "formation_energy_in_r2scan_ev": 9.72, "correction_included_in_hse06_ev": -0.07, "bonds_of_the_added_Se": "O at 1.69, O at 1.72, O at 1.76 Å", "atoms_with_most_spin": [{"atom": "O37", "spin": 0.72, "from_the_added_atom_angstrom": 2.7, "bonds": "Hf at 2.14, Hf at 2.19, Hf at 2.27 Å"}, {"atom": "O100", "spin": 0.16, "from_the_added_atom_angstrom": 4.5, "bonds": "Hf at 2.03, Hf at 2.11, Hf at 2.18 Å"}], "other_minima": [{"uncorrected_energy_over_this_in_hse06_ev": 0.07, "unpaired_electrons": 1}], "unpaired_electrons_tried_in_either_method": [1], "starts": {"HSE06": 2, "r²SCAN": 17}, "largest_force_ev_per_angstrom": 0.039, "relaxed_positions_of_atoms_that_moved_over_0.15_angstrom": {"O37": [9.58, 8.39, 5.34], "O60": [1.28, 8.86, 4.42], "O68": [10.35, 4.45, 1.02], "O72": [0.32, 8.22, 1.49], "O76": [10.74, 6.26, 4.65], "O89": [9.56, 6.51, 2.07], "O97": [1.03, 7.45, 10.21], "O102": [8.38, 8.84, 2.04], "Se108": [9.78, 8.07, 2.67]}}, {"charge": "0", "unpaired_electrons": 0, "carriers": "on or beside the defect", "lowest_of_the_charges_tried_at_fermi_levels": "above 1.71 eV and below 3.88 eV", "formation_energy_in_r2scan_ev": 9.94, "bonds_of_the_added_Se": "O at 1.69, O at 1.73, O at 1.77 Å", "unpaired_electrons_tried_in_either_method": [0, 2], "starts": {"HSE06": 1, "r²SCAN": 21}, "largest_force_ev_per_angstrom": 0.031, "relaxed_positions_of_atoms_that_moved_over_0.15_angstrom": {"O37": [9.62, 8.38, 5.28], "O51": [10.46, 3.47, 5.03], "O60": [1.35, 8.78, 4.32], "O68": [10.34, 4.44, 1.02], "O72": [0.32, 8.22, 1.44], "O76": [10.82, 6.07, 4.75], "O89": [9.59, 6.51, 2.08], "O102": [8.39, 8.83, 2.04], "Se108": [9.81, 8.08, 2.66]}}, {"charge": "−1", "unpaired_electrons": 1, "carriers": "on or beside the defect", "lowest_of_the_charges_tried_at_fermi_levels": "above 3.88 eV", "formation_energy_in_r2scan_ev": 12.9, "correction_included_in_hse06_ev": 0.26, "bonds_of_the_added_Se": "O at 1.71, O at 1.77 Å", "atoms_with_most_spin": [{"atom": "Se108", "spin": 0.6}, {"atom": "O72", "spin": 0.11, "from_the_added_atom_angstrom": 2.4, "bonds": "Hf at 1.91, Hf at 2.04 Å"}], "unpaired_electrons_tried_in_either_method": [1], "starts": {"HSE06": 2, "r²SCAN": 23}, "largest_force_ev_per_angstrom": 0.01, "relaxed_positions_of_atoms_that_moved_over_0.15_angstrom": {"Hf3": [1.32, 4.05, 6.59], "Hf29": [0.19, 6.33, 0.44], "O37": [9.6, 8.34, 5.25], "O39": [8.64, 4.4, 3.08], "O51": [10.43, 3.42, 5.02], "O60": [1.33, 8.81, 4.35], "O68": [10.35, 4.52, 1.05], "O72": [1.2, 7.85, 1.37], "O75": [9.26, 7.79, 10.71], "O76": [10.87, 5.95, 4.86], "O83": [7.68, 7.07, 3.88], "O89": [9.69, 6.69, 2.11], "O93": [6.77, 7.38, 9.69], "O97": [1.16, 7.36, 9.93], "Se108": [9.86, 8.32, 2.61]}}]}